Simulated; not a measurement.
{"material": "amorphous Sn₅₂Ga₄₀Zn₈ oxide", "family": "amorphous oxide semiconductors", "design": {"base": "Sn", "second": "Zn", "second_percent": 8, "third": "Ga", "third_percent": 40, "fourth": null, "fourth_percent": 0}, "nominal_atomic_percent": {"Ga": 14.71, "O": 63.24, "Sn": 19.12, "Zn": 2.94}, "method": "One cell of this glass, which learned potentials quenched from the melt and DFT then relaxed. One cell's values scatter about the glass's. Springs kept the hot anions from pairing. So fast a quench leaves more disorder than a real glass has, and the composition may really crystallise or unmix. VASP then calculated the cells in r²SCAN+rVV10 at one k-point, without spin. A cell counts as relaxed if no force is over 0.15 eV/Å. A learned potential proposes how the ions follow a strain or a field, and directions in which it slides are pinned. That can leave one cell's modulus a fifth too high. The moduli are Voigt's averages, an upper bound. Neighbours are counted within 1.32 times the cation's usual distance to its three nearest anions, and their means are over the cations. The mean bond length averages each kind of bond's median. The formation energy is from the elements' crystals and molecules, whose runs had their own cutoff and k-meshes, with no correction. The electrons' responses are plain r²SCAN's. ε∞ is from our DFT code, by perturbation theory on a 3×3×3 mesh, with the cells as VASP had relaxed them. The ions' part of κ is VASP's, with Born charges from a finite field at one k-point. The spectrum is VASP's, of independent electrons on a 3×3×3 mesh, with the empty bands raised by HSE06's shift. Tauc's line is fitted where α is 30,000 to 200,000 per cm, and no gap is given where it ends well below the cells' lowest transitions. The index is at 633 nm, from our DFT code's ε∞, with that spectrum's dispersion.", "check_against_measurements": {"summary": "Against measurements on dense films and bulk glasses of oxides and oxynitrides, this method's mean error, and its root-mean-square error in a change, were: density 1% low and 5% (45 cases); Young's modulus 18% low and 21% (29 cases); index 1% high and 3% (34 cases); dielectric constant κ 3% low and 37% (76 cases); Tauc gap 13% low and 23% (31 cases, and 1 with no value). Over amorphous materials of all sorts, they were 1% high and 2% for 50 bond lengths, and 1% high and 13% for 53 coordination numbers. No formation energy or thermal conductivity was compared. Those cases had ε∞ from VASP's finite field at one k-point, so the index and κ with our DFT code's ε∞ haven't been compared with measurements.", "properties": {"density": {"bar": "met", "least_change_taken_as_resolved": "12%"}, "Young's modulus": {"bar": "missed, with an error in a change of 21% (23% among films), against a bar of 11% and 64% for predicting no change", "least_change_taken_as_resolved": "26%"}, "refractive index": {"bar": "missed, with an error in a change of 4.1% among films, against a bar of 3.5% and 19% for predicting no change", "least_change_taken_as_resolved": "7%"}, "dielectric constant κ": {"bar": "missed, with an error in a change of 37% (45% among films), against a bar of 15% and 90% for predicting no change", "least_change_taken_as_resolved": "57%"}, "mean bond length": {"bar": "missed, with an error in a change of 2.7% among films, against a bar of 2% and 22% for predicting no change", "least_change_taken_as_resolved": "4%"}, "mean coordination number": {"bar": "missed, with an error in a change of 13% (15% among films), against a bar of 10% and 69% for predicting no change", "least_change_taken_as_resolved": "17%"}}}, "atoms_in_the_cell": {"Ga": 14, "O": 62, "Sn": 19, "Zn": 3}, "density_g_per_cm3": 6.201, "youngs_modulus_gpa": 119.711, "mean_coordination": 5.333, "mean_bond_length_angstrom": 2.009, "formation_energy_ev_per_atom": -1.807, "static_dielectric_constant": 14.53, "refractive_index": 2.104, "bulk_modulus_gpa": 100.308, "shear_modulus_gpa": 46.004, "electronic_dielectric_constant": 4.204, "hse06_gap_between_levels_at_gamma_ev": 1.966, "failures": [], "structure_from_the_learned_potential": {"cubic_cell_side_angstrom": 10.612, "positions_angstrom": {"Ga": [[4.66, 6.804, 1.481], [9.083, 8.659, 1.0], [4.168, 9.844, 0.294], [4.198, 6.836, 9.21], [10.567, 5.447, 5.95], [2.287, 2.078, 10.445], [5.119, 3.161, 0.668], [7.862, 3.578, 5.753], [6.028, 2.03, 3.856], [10.005, 5.542, 2.428], [6.686, 5.174, 3.378], [8.301, 3.217, 1.819], [9.879, 4.072, 9.687], [3.07, 2.168, 2.712]], "O": [[2.663, 9.376, 1.171], [0.206, 7.392, 5.513], [7.327, 1.779, 2.571], [6.14, 5.685, 7.455], [5.691, 9.321, 5.177], [9.307, 2.472, 5.223], [0.837, 4.876, 9.337], [9.238, 4.761, 0.82], [5.529, 2.661, 9.453], [5.492, 6.149, 10.476], [3.871, 4.099, 6.498], [3.143, 6.898, 0.312], [2.143, 3.352, 3.718], [10.187, 10.294, 1.564], [9.232, 2.629, 8.29], [6.786, 6.568, 2.169], [7.113, 8.412, 7.729], [1.554, 8.87, 7.987], [3.148, 0.512, 9.888], [8.71, 10.06, 9.943], [1.218, 5.635, 1.774], [2.782, 2.465, 8.403], [3.462, 5.148, 8.997], [1.125, 8.302, 2.938], [10.55, 8.171, 10.514], [7.44, 0.669, 4.849], [9.354, 10.38, 7.047], [3.007, 0.519, 3.653], [8.156, 8.432, 4.931], [6.719, 2.833, 7.086], [1.819, 1.371, 1.595], [4.845, 1.676, 5.237], [3.082, 6.361, 4.946], [1.414, 0.903, 6.494], [4.848, 2.276, 2.365], [7.755, 7.795, 10.516], [10.42, 10.373, 4.122], [3.896, 7.279, 7.292], [9.843, 2.196, 2.439], [0.426, 0.29, 9.118], [0.6, 3.607, 6.602], [6.426, 3.75, 4.557], [8.723, 5.188, 6.226], [3.275, 3.409, 0.647], [8.503, 4.574, 3.217], [0.465, 2.615, 10.365], [4.096, 0.385, 7.244], [5.866, 10.549, 0.297], [6.634, 4.086, 1.236], [7.954, 9.455, 2.477], [9.628, 7.344, 7.882], [0.336, 5.122, 4.119], [2.555, 9.191, 5.28], [1.377, 5.956, 7.018], [9.372, 7.287, 2.438], [8.348, 2.222, 0.061], [6.097, 6.485, 4.636], [8.216, 5.09, 9.174], [6.786, 0.32, 8.092], [4.23, 5.361, 2.583], [4.753, 8.631, 9.54], [4.936, 8.426, 2.353]], "Sn": [[7.472, 9.888, 6.322], [7.361, 2.088, 8.885], [1.546, 10.213, 2.592], [4.015, 10.443, 5.254], [4.676, 2.416, 7.296], [7.915, 6.466, 7.64], [9.985, 1.009, 0.111], [6.538, 8.281, 3.524], [2.397, 5.316, 3.395], [10.288, 1.692, 6.822], [7.394, 5.823, 0.302], [6.691, 9.364, 9.541], [10.023, 8.362, 4.043], [2.088, 7.674, 6.376], [10.185, 9.045, 8.685], [8.773, 0.598, 3.282], [4.766, 5.926, 6.064], [2.107, 4.304, 7.817], [2.275, 0.182, 8.124]], "Zn": [[2.294, 5.108, 0.073], [1.517, 7.752, 0.928], [0.17, 3.105, 3.94]]}}, "structure_relaxed_by_dft": {"cubic_cell_side_angstrom": 10.578, "positions_angstrom": {"Ga": [[4.664, 6.794, 1.446], [9.042, 8.644, 1.014], [4.19, 9.793, 0.376], [4.191, 6.812, 9.157], [10.535, 5.423, 5.932], [2.28, 2.067, 10.416], [5.107, 3.124, 0.651], [7.842, 3.579, 5.664], [6.0, 1.989, 3.85], [9.956, 5.533, 2.445], [6.539, 5.127, 3.297], [8.271, 3.225, 1.819], [9.844, 4.059, 9.65], [3.059, 2.158, 2.686]], "O": [[2.629, 9.343, 1.178], [0.19, 7.371, 5.52], [7.309, 1.773, 2.554], [6.113, 5.661, 7.436], [5.656, 9.297, 5.145], [9.29, 2.436, 5.165], [0.832, 4.884, 9.294], [9.209, 4.772, 0.822], [5.517, 2.662, 9.405], [5.488, 6.118, 10.408], [3.857, 4.081, 6.463], [3.137, 6.875, 0.301], [2.168, 3.35, 3.721], [10.144, 10.263, 1.58], [9.228, 2.606, 8.245], [6.749, 6.575, 2.14], [7.089, 8.382, 7.707], [1.557, 8.829, 7.976], [3.185, 0.512, 9.898], [8.682, 10.052, 9.912], [1.218, 5.617, 1.761], [2.772, 2.438, 8.382], [3.469, 5.107, 8.959], [1.106, 8.255, 2.947], [10.51, 8.14, 10.491], [7.398, 0.683, 4.845], [9.333, 10.328, 7.017], [2.996, 0.514, 3.64], [8.119, 8.395, 4.938], [6.713, 2.834, 7.035], [1.774, 1.363, 1.596], [4.796, 1.674, 5.233], [3.078, 6.355, 4.912], [1.442, 0.865, 6.489], [4.84, 2.218, 2.336], [7.727, 7.782, 10.475], [10.391, 10.353, 4.136], [3.897, 7.277, 7.258], [9.824, 2.2, 2.409], [0.446, 0.291, 9.118], [0.602, 3.575, 6.565], [6.352, 3.729, 4.529], [8.693, 5.171, 6.196], [3.259, 3.402, 0.67], [8.43, 4.567, 3.229], [0.466, 2.629, 10.33], [4.102, 0.355, 7.244], [5.881, 10.548, 0.319], [6.591, 4.095, 1.26], [7.913, 9.443, 2.494], [9.605, 7.298, 7.887], [0.339, 5.11, 4.099], [2.526, 9.149, 5.234], [1.398, 5.923, 6.981], [9.319, 7.276, 2.446], [8.333, 2.258, 0.048], [6.062, 6.47, 4.606], [8.173, 5.038, 9.131], [6.769, 0.334, 8.056], [4.278, 5.336, 2.584], [4.748, 8.613, 9.532], [4.924, 8.446, 2.289]], "Sn": [[7.432, 9.853, 6.306], [7.355, 2.109, 8.834], [1.532, 10.168, 2.608], [3.978, 10.41, 5.256], [4.673, 2.407, 7.272], [7.888, 6.439, 7.608], [9.96, 1.024, 0.135], [6.508, 8.255, 3.508], [2.408, 5.307, 3.369], [10.273, 1.662, 6.779], [7.384, 5.815, 0.292], [6.669, 9.357, 9.512], [9.978, 8.341, 4.054], [2.076, 7.653, 6.358], [10.155, 9.013, 8.669], [8.751, 0.619, 3.292], [4.75, 5.901, 6.038], [2.102, 4.272, 7.789], [2.296, 0.168, 8.145]], "Zn": [[2.282, 5.09, 0.061], [1.503, 7.711, 0.932], [0.202, 3.087, 3.919]]}}, "run_times": ["r²SCAN response to a field in our DFT code, 4 runs (98 to 103 atoms): 26 to 42 s each on one H100."]}